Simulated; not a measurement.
{"formula": "NaCuTiS3", "space_group": "Pnma", "property": "point defect", "of": {"defect": "Na vacancy"}, "method": {"name": "HSE06 supercell at one k-point, with the atoms held where r²SCAN left them after a search in PBEsol, and corrected for its size", "program": "VASP 6.6.1, with our DFT code for the band gap and the permittivities, and pydefect 0.10.1 for the correction"}, "notes": ["Charges from +1 to −1 were calculated, in a supercell of 72 atoms whose images lie 9.6 Å apart. There, at one mean-value k-point, away from Γ, VASP relaxed five defect structures with PBEsol, and then, with r²SCAN, the best at each charge that the defect held. A relaxation stops, often at its first step in the second functional, once it is predicted to gain under 4 meV more in the first or 8 meV in the second, and that gain is counted. One that runs out of steps may have up to 50 meV left. The size correction (after Kumagai and Oba) uses a static permittivity of 10 to 74 by axis, from our DFT code's perturbation theory with r²SCAN. That functional gives this crystal a direct gap of only 0.29 eV, so the permittivity is a rough one, from a coarse k-mesh that avoids the points of high symmetry.", "The remaining notes are on the crystal's structure and ground state.", "r²SCAN puts Cu's and Ag's filled d levels too high, so such a compound's gap is typically 0.6 to 1.1 eV too narrow, and can close."], "caution": "Some of these results are doubtful; see the notes after them.", "structure": {"cell": {"a": 12.886, "b": 3.572, "c": 9.587}, "sites": [["Na", "4c", 0.234, 0.25, 0.0421], ["Cu", "4c", 0.4885, 0.25, 0.5947], ["Ti", "4c", 0.0116, 0.25, 0.3258], ["S", "4c", 0.0948, 0.25, 0.5653], ["S", "4c", 0.3665, 0.25, 0.761], ["S", "4c", 0.401, 0.25, 0.3728]], "relaxed_in": "r²SCAN", "starting_structure": "a calculated one from the Materials Project"}, "values": {"stable_charges": null, "transition_levels": null}, "ground_state": {"method": "r²SCAN", "program": "our DFT code", "energy_above_hull_meV_per_atom": 0, "magnetic_order": "none"}, "notes_on_the_results": {"notes": ["VASP then ran HSE06 on two of the defect's structures and on the perfect cell, with the atoms held. Those are the states that were stable in r²SCAN or might become so, and the hybrid hasn't tested any other charge. The valence-band top is the perfect cell's highest level, moved by r²SCAN's step from its k-point to the true top, and the gap of 1.0 eV is HSE06's by our DFT code.", "Its levels in HSE06 aren't settled, since not every run finished soundly.", "Counting from the valence-band top, the study from r²SCAN's energies, in the same gap, has (0/−1) not settled.", "These further numbers aren't settled. HSE06 has only a state at a charge of −1, and so no level."], "on_the_method": {"known_error": "This sort of defect wasn't checked systematically, but donors' levels deeper than 0.1 eV were 0.3 eV from measured ones on average, and anion vacancies' 0.5 eV."}}, "run_times": {"this_property": ["Our DFT code, r²SCAN single point (24 atoms, 20 k-points): 12 s on 4 vCPUs (AMD EPYC).", "Our DFT code, HSE06 single point with band energies, 2 runs (24 atoms, 48 k-points): 2.6 min (bands at 1 k-point) and 3.3 min (bands at 5 k-points) on 32 vCPUs (AMD EPYC).", "Our DFT code, HSE06 single point (24 atoms, 48 k-points): 2.5 min on 32 vCPUs (AMD EPYC).", "Our DFT code, r²SCAN single point with band energies (24 atoms, 48 k-points, bands at 4 k-points): 13 s on 4 vCPUs (AMD EPYC).", "Our DFT code, r²SCAN DFPT permittivity and Born charges with their ground state (24 atoms, 24 k-points): 6.5 min on 16 vCPUs (AMD EPYC).", "Our DFT code, r²SCAN DFPT Γ-point phonons with their ground state (24 atoms, 24 k-points): 51 min on 16 vCPUs (AMD EPYC).", "pydefect, finite-size charge corrections, 11 runs: 3 to 4 s each on 4 vCPUs, summing to 36 s.", "Its runs, timed or not, include those on the perfect crystal, and the semilocal search for the defect's structures."]}}